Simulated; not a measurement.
{"formula": "CdIn2Te4", "space_group": "I-4", "property": "relaxed structure and ground state", "method": {"name": "MS2", "program": "VASP 6.6.1", "in_general": "The crystal is relaxed with density functional theory in VASP, a plane-wave PAW code, using MS2, a meta-GGA functional, with spin. DFT starts from a learned potential's guess (PET-MAD or PET-OMat) where that lies near the starting structure, and from the starting structure too where the guess goes far. A few collinear magnetic orders are tried wherever a moment survives, and the relaxation keeps the starting symmetry unless such an order lowers it. All this is at 0 K, for perfectly ordered crystals, without zero-point energy, spin–orbit coupling, a Hubbard U or long-range dispersion forces. VASP gives the energies, forces and stresses, and our own optimiser moves the atoms and the cell, with the stress corrected for the finite cutoff. In our tests, runs on one structure settled in states up to 0.17 eV per atom apart, and volumes were up to 8% too small.", "caveats": ["Spin–orbit coupling, which is left out, may narrow this gap. In our tests on 257 tellurides, pooled over methods from PBE and r²SCAN to hybrids and G₀W₀, it took 0.2 eV off the gap in the median, and up to 0.6."]}, "values": {"volume_Å3_per_atom": 35.43, "density_g_per_cm3": 5.71, "formation_energy_eV_per_atom": -0.352, "band_gap_eV": 1.19, "least_direct_gap_eV": 1.19, "magnetic_order": "none"}, "structure": {"cell": {"a": 6.302, "c": 12.49}, "sites": [["Cd", "2a", 0, 0, 0], ["In", "2b", 0, 0, 0.5], ["In", "2c", 0, 0.5, 0.25], ["Te", "8g", 0.2258, 0.2711, 0.6368]], "relaxed_in": "MS2", "starting_structure": "a measured one from the Crystallography Open Database", "before_relaxation": {"space_group": "I-4", "cell": {"a": 6.205, "c": 12.401}, "sites": [["Cd", "2a", 0, 0, 0], ["In", "2b", 0, 0, 0.5], ["In", "2c", 0, 0.5, 0.25], ["Te", "8g", 0.24, 0.26, 0.63]]}}, "measured": ["Measured at an unlisted temperature: a = 6.205 Å and c = 12.401 Å (Hahn et al., Zeitschrift für anorganische und allgemeine Chemie 279, 241, 1955; COD 1537379). The relaxed volume is 3.9% larger. In the measured cell, the relaxed fractional coordinates put every atom within 0.14 Å of its measured place."], "notes_on_the_results": {"notes": ["Relaxed CdIn₂Te₄: space group I-4, 7 atoms in the primitive cell, 35.43 Å³ per atom, 5.71 g/cm³", "Neighbours: Cd has 4 Te at 2.83 Å [CdTe₄ tetrahedron]. In1 has 4 Te at 2.80 Å [InTe₄ tetrahedron, angles 105 to 112°]. In2 has 4 Te at 2.81 Å [InTe₄ tetrahedron, angles 105 to 120°]. Te has 2 In at 2.80 and 2.81 Å and 1 Cd at 2.83 Å.", "Formation energy: −0.352 eV per atom, from hcp Cd (space group P6_3/mmc), tetragonal In (space group I4/mmm) and trigonal Te (space group P3_121).", "Magnetism: no moments survive from a start with parallel spins.", "Band gap (MS2): 1.19 eV, direct, at Γ. Spin–orbit coupling, which is left out, may narrow this gap. In our tests on 257 tellurides, pooled over methods from PBE and r²SCAN to hybrids and G₀W₀, it took 0.2 eV off the gap in the median, and up to 0.6."]}, "run_times": {"this_calculation": ["VASP, MS2 single point (7 atoms, 16 k-points, spin-polarised, light settings): 1.9 min on 4 vCPUs (AMD EPYC).", "The learned potential PET-OMat, finite-difference Hessian to precondition DFT's relaxation, 2 runs (7 atoms): 6 to 10 s each on 4 vCPUs (AMD EPYC).", "VASP, MS2 relaxation (7 atoms, 16 k-points, 3 steps): 5.1 min on 4 vCPUs (AMD EPYC).", "VASP, MS2 relaxation (7 atoms, 75 k-points, 3 steps): 4.4 min on 16 vCPUs (AMD EPYC).", "VASP, MS2 single point with band energies (7 atoms, 36 k-points, bands at 92 k-points): 16 min on 4 vCPUs (AMD EPYC).", "Together these used 2.7 vCPU-hours."]}}